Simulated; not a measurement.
{"formula": "Cu2CdGeTe4", "space_group": "I-42m", "property": "core-level shift in X-ray photoemission", "of": {"line": "Cu 2p", "reference": "copper, in space group 225"}, "method": {"name": "r²SCAN without spin–orbit coupling, with a core electron taken out of one atom in a supercell of 64 atoms, and the valence electrons relaxed (ΔSCF). Our own script subtracts the reference crystal's result", "program": "VASP 6.6.1, with our DFT code and pydefect 0.10.1 for a charged supercell's images", "known_error": "In our tests on 31 lines of mostly covalent crystals with a gap and no oxygen or halogen, it missed the measured shifts by 0.3 eV on average, usually too high, and by about 0.9 in diamond, AlN and ZnS, while in ionic oxides most shifts were about 1 eV too high."}, "notes": ["The hole leaves the supercell charged. The screening part includes a correction of +0.11 eV for its periodic images, with the electrons' permittivity of 14.5 to 16.5 that our DFT code gives in r²SCAN.", "Counted from the valence band's top, as the known error's measurements of such crystals are too, a shift tells as much of that top as of the atom's charge. Counted from the Fermi level, as most spectra are, the line would lie higher by up to that top's real distance from the conduction band. The top is r²SCAN's, whose error differs between kinds of state, so a small shift between two crystals with unlike tops may be the functional's.", "If the valence band's top is mainly of the p states of Te, spin–orbit coupling would raise it, and the shift with it, by tenths of an eV.", "A positive shift is a higher binding energy than the reference's. The initial-state part is from the level's depth in the ground state, and the screening part is positive where the hole is screened less well than in the reference. Satellites, vibrations and surfaces are left out.", "The level's depth is from the crystal's own cell, and the screening part from two runs of the supercell with the same settings, with the hole and without. There the hole's atom is a species of its own, and the others may have softer PAW files.", "The reference was calculated at its measured structure.", "The remaining notes are on the crystal's structure and ground state.", "r²SCAN+rVV10 puts Cu's and Ag's filled d levels too high, so such a compound's gap is typically 0.6 to 1.1 eV too narrow, and can close.", "With spin–orbit coupling a gap in r²SCAN+rVV10 is usually too narrow, so it needn't be nearer the real one than the gap without."], "structure": {"cell": {"a": 6.151, "c": 11.914}, "sites": [["Cu", "4d", 0, 0.5, 0.25], ["Cd", "2a", 0, 0, 0], ["Ge", "2b", 0, 0, 0.5], ["Te", "8i", 0.2359, 0.2359, 0.3623]], "relaxed_in": "r²SCAN+rVV10", "starting_structure": "a calculated one from the Materials Project"}, "values": {"binding_energy_from_the_valence_band_top_eV": 932.7, "binding_energy_shift_eV": 0.0, "initial_state_part_eV": -0.76, "screening_part_eV": 0.77, "counted_from": "the valence band's top", "reference_counted_from": "the Fermi level"}, "ground_state": {"method": "r²SCAN+rVV10", "program": "our DFT code", "energy_above_hull_meV_per_atom": 13, "magnetic_order": "none"}, "run_times": {"this_property": ["Our DFT code, r²SCAN DFPT permittivity and Born charges with their ground state (8 atoms, 147 k-points, 10×10×10 k-mesh for the density and further k-points of its own for the field's response): 66 s on 16 vCPUs (AMD EPYC).", "pydefect, image-charge correction: 2 s on 4 vCPUs (AMD EPYC).", "Its runs, timed or not, include those on its reference."]}}